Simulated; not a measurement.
{"formula": "Cs2NaVS4", "space_group": "P2_1/m", "property": "electric field gradients and quadrupole couplings", "method": {"name": "r²SCAN+rVV10", "program": "dft", "known_error": "In our tests on 74 crystals, 83 quadrupole couplings of various elements lay typically 10% from the measured ones, and within 25% four times in five, though small ones can be far off."}, "notes": ["The gradients are for atoms at rest. Vzz is the tensor's principal value of largest size. A coupling is the size of eQVzz/h, for the isotope's tabulated quadrupole moment Q (Stone, IAEA, INDC(NDS)-0833, 2021). A site's number counts its element's sites in the structure's order.", "The remaining notes are on the crystal's structure and ground state.", "The gap in r²SCAN+rVV10 is typically 20 to 30% too narrow, by our tests."], "values": {"sites": {"Cs1": {"Vzz_1e21_V_per_m2": 6.67, "asymmetry": 0.03, "isotope": "133Cs", "quadrupole_coupling_size_MHz": 0.554, "highest_NQR_line_MHz": 0.119}, "Cs2": {"Vzz_1e21_V_per_m2": -4.22, "asymmetry": 0.54, "isotope": "133Cs", "quadrupole_coupling_size_MHz": 0.35, "highest_NQR_line_MHz": 0.073}, "Na": {"Vzz_1e21_V_per_m2": 0.61, "asymmetry": 0.45, "Vzz_axis": "towards a neighbouring S", "isotope": "23Na", "quadrupole_coupling_size_MHz": 1.53, "highest_NQR_line_MHz": 0.79}, "V": {"Vzz_1e21_V_per_m2": -0.72, "asymmetry": 0.69, "isotope": "51V", "quadrupole_coupling_size_MHz": 0.903, "highest_NQR_line_MHz": 0.184}, "S1": {"Vzz_1e21_V_per_m2": 1.17, "asymmetry": 0.67, "isotope": "33S", "quadrupole_coupling_size_MHz": 1.96, "highest_NQR_line_MHz": 1.05}, "S2": {"Vzz_1e21_V_per_m2": 1.71, "asymmetry": 0.51, "isotope": "33S", "quadrupole_coupling_size_MHz": 2.87, "highest_NQR_line_MHz": 1.5}, "S3": {"Vzz_1e21_V_per_m2": 1.37, "asymmetry": 0.29, "isotope": "33S", "quadrupole_coupling_size_MHz": 2.3, "highest_NQR_line_MHz": 1.16}}}, "structure": {"cell": {"a": 7.009, "b": 7.125, "c": 9.632, "beta": 90.25}, "sites": [["Cs", "2e", 0.1117, 0.25, 0.1669], ["Cs", "2e", 0.6964, 0.25, 0.5074], ["Na", "2e", 0.5971, 0.25, 0.9664], ["V", "2e", 0.2155, 0.25, 0.7428], ["S", "2e", 0.196, 0.25, 0.5222], ["S", "2e", 0.9325, 0.25, 0.8262], ["S", "4f", 0.3683, 0.0038, 0.811]], "relaxed_in": "r²SCAN+rVV10", "starting_structure": "a guess, made by putting other elements into another crystal's structure, and relaxing or resizing it with learned potentials"}, "ground_state": {"method": "r²SCAN+rVV10", "program": "dft", "energy_above_hull_meV_per_atom": 0, "magnetic_order": "none"}, "run_times": {"this_property": ["r²SCAN+rVV10 single point with electric field gradients (16 atoms, 96 k-points): 15 s on 16 vCPUs (Intel Xeon)."]}}